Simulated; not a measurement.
{"formula": "TbAu2Si2", "space_group": "I4/mmm", "property": "Bader charges", "method": {"name": "r²SCAN, with Bader's analysis of the density", "program": "our DFT code", "known_error": "In our tests on ten compounds of lanthanides with 4f in the core, our DFT code's charge on the lanthanide was 0.03 to 0.08 e higher than VASP's, and no other element's differed by more."}, "notes": ["A Bader charge is not an oxidation state: in a salt it's usually smaller, and in an alloy it also counts how the atoms share the space.", "Our own script averages the atoms' charges, and gives any maximum of the density on a bond between two like atoms of a non-metal or metalloid to those atoms.", "Electrons between the atoms, as in an electride, count as an atom's unless the density has a maximum there.", "The values leave out spin–orbit coupling.", "The remaining notes are on the crystal's structure and ground state.", "Tb is calculated as trivalent, with its 4f electrons held in the core, so their moment and levels are left out. Its PAW file is pslibrary's, regenerated with an added f projector that was set by agreement with VASP.", "The ground state's values with spin–orbit coupling are our DFT code's without it, plus the changes that VASP finds in r²SCAN, since our DFT code can't add it with our PAW files that hold 4f electrons in the core."], "structure": {"cell": {"a": 4.248, "c": 10.176}, "sites": [["Tb", "2a", 0, 0, 0], ["Au", "4d", 0, 0.5, 0.25], ["Si", "4e", 0, 0, 0.3874]], "relaxed_in": "r²SCAN", "starting_structure": "a calculated one from the Materials Project"}, "values": {"mean_charges_e": {"Tb": 1.68, "Au": -0.94, "Si": 0.1}, "mean_basin_volumes_Å3": {"Tb": 17.3, "Au": 21.6, "Si": 15.6}}, "ground_state": {"method": "r²SCAN", "program": "our DFT code", "energy_above_hull_meV_per_atom": 1, "magnetic_order_without_4f_moments": "none"}, "run_times": {"this_property": ["Our DFT code, r²SCAN single point with Bader charges (5 atoms, 972 k-points): 16 s on 4 vCPUs (AMD EPYC)."]}}